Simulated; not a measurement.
{"formula": "ZrNiIr2", "space_group": "P4/mmm", "property": "orbital make-up of the electronic states", "method": {"name": "r²SCAN, with Löwdin's projections of the states", "program": "our DFT code", "known_error": "In our tests on 61 crystals, our DFT code and VASP agreed within 0.05 eV on a centre and 1 point on a share nine times in ten, but another choice of orbitals often changes a share by 10 to 60% of itself, and typically moves a centre by 0.1 eV, or by 0.3 for an early metal's d and 0.7 for a metal's p."}, "notes": ["Our DFT code projects the states on free atoms' orbitals, made orthogonal by Löwdin's method, and our own script averages over energy, so counts and shares are approximate.", "A shell's centre is the mean energy of the middle 80% of its filled states, over all its element's atoms, and its marks are the means around their 10% and 90% points. Its count includes its share of the bonds, so a formally empty shell has one too.", "Energies are from the Fermi level, and states are counted down to −12 eV, or −17 for Zr 4d. A shell may have gaps between its marks, so its centre is a mean and needn't be a level. Weight in a distant band can pull a mark far out, and the centre too.", "Densities of states are of both spins, and are converged to about 5%, except beside narrow peaks and in dips. Those at the Fermi level are averaged over about 0.1 eV, so beside a steep edge they take in its tail.", "The rest of the states lies in shells that aren't named, such as most elements' outer s, or in no orbital, as between the atoms. Most metals' empty p shells aren't projected on, so their neighbours' counts and shares take in part of that weight.", "These states are calculated without spin–orbit coupling, which would split Ir 5d."], "values": {"filled_shells": {"Zr 4d": {"electrons_per_atom": 3.1, "centre_eV": -3.35, "lower_mark_eV": -5.7, "upper_mark_eV": -0.8}, "Ni 3d": {"electrons_per_atom": 8.8, "centre_eV": -1.96, "lower_mark_eV": -3.8, "upper_mark_eV": -0.9}, "Ir 5d": {"electrons_per_atom": 8.0, "centre_eV": -3.11, "lower_mark_eV": -5.2, "upper_mark_eV": -0.9}}, "states_at_the_fermi_level_per_eV_per_atom": 0.7, "mean_states_per_eV_per_atom_in_ranges_from_the_fermi_level": {"−1.5 to 0 eV": 1.18, "−0.3 to 0 eV": 0.61, "0 to 0.3 eV": 0.94, "0 to 1.5 eV": 0.37}, "shares_at_the_fermi_level_percent": {"Ir 5d": 58, "Ni 3d": 27, "Zr 4d": 6, "the rest": 9}, "states_at_the_fermi_level_per_eV_per_atom_of_its_element": {"Zr 4d": 0.18, "Ni 3d": 0.76, "Ir 5d": 0.81}}, "structure": {"cell": {"a": 3.929, "c": 3.812}, "sites": [["Zr", "1a", 0, 0, 0], ["Ni", "1c", 0.5, 0.5, 0], ["Ir", "2e", 0, 0.5, 0.5]], "relaxed_in": "r²SCAN", "starting_structure": "a calculated one from the Alexandria database"}, "ground_state": {"method": "r²SCAN", "program": "our DFT code", "energy_above_hull_meV_per_atom": 19, "magnetic_order": "none"}, "notes_on_the_results": {"notes": ["Within 1.5 eV of the Fermi level the density of states, per eV and atom and averaged over about 0.1 eV, is highest (2.27) at −1.40 eV. Within 1.5 eV of the Fermi level it is lowest (0.081) at +1.05 eV."]}, "run_times": {"this_property": ["Our DFT code, r²SCAN single point with density of states (4 atoms, 9×9×9 k-mesh, 17×17×17 k-mesh for the density of states): 31 s on 4 vCPUs (AMD EPYC)."]}}